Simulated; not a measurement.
{"formula": "Ba2CuSb2", "space_group": "C2/m", "property": "orbital make-up of the electronic states", "method": {"name": "r²SCAN+rVV10, with Löwdin's projections of the states", "program": "our DFT code", "known_error": "In our tests on 61 crystals, our DFT code and VASP agreed within 0.05 eV on a centre and 1 point on a share nine times in ten, but another choice of orbitals often changes a share by 10 to 60% of itself, and typically moves a centre by 0.1 eV, or by 0.3 for an early metal's d and 0.7 for a metal's p."}, "notes": ["Our DFT code projects the states on free atoms' orbitals, made orthogonal by Löwdin's method, and our own script averages over energy, so counts and shares are approximate.", "A shell's centre is the mean energy of the middle 80% of its filled states, over all its element's atoms, and its marks are the means around their 10% and 90% points. Its count includes its share of the bonds, so a formally empty shell has one too.", "Energies are from the Fermi level, and states are counted down to −12 eV, or −17 for Ba 5p, Sb 5s and Sb 5p. A shell may have gaps between its marks, so its centre is a mean and needn't be a level. Weight in a distant band can pull a mark far out, and the centre too.", "Densities of states are of both spins, and are converged to about 5%, except beside narrow peaks and in dips. Those at the Fermi level are averaged over about 0.1 eV, so beside a steep edge they take in its tail.", "The rest of the states lies in shells that aren't named, such as most elements' outer s, or in no orbital, as between the atoms. Most metals' empty p shells aren't projected on, so their neighbours' counts and shares take in part of that weight.", "The empty d shell of Ba is projected on for the shares, and not for the counts.", "The d shell of Ba is wide enough to take in part of the neighbours' states, so its weight at the Fermi level can be too high.", "These states are calculated without spin–orbit coupling, which would split Ba 5p and Sb 5p."], "caution": "The crystal's structure or ground state is in some doubt; see the notes after the results.", "values": {"filled_shells": {"Ba 5p": {"electrons_per_atom": 6.0, "centre_eV": -14.1, "lower_mark_eV": -14.5, "upper_mark_eV": -13.7}, "Cu 3d": {"electrons_per_atom": 9.8, "centre_eV": -3.22, "lower_mark_eV": -3.8, "upper_mark_eV": -2.3}, "Sb 5s": {"electrons_per_atom": 1.8, "centre_eV": -9.24, "lower_mark_eV": -10.9, "upper_mark_eV": -7.1}, "Sb 5p": {"electrons_per_atom": 4.5, "centre_eV": -2.38, "lower_mark_eV": -4.8, "upper_mark_eV": -1.0}}, "states_at_the_fermi_level_per_eV_per_atom": 0.055, "mean_states_per_eV_per_atom_in_ranges_from_the_fermi_level": {"−1.5 to 0 eV": 0.43, "−0.3 to 0 eV": 0.04, "0 to 0.3 eV": 0.24, "0 to 1.5 eV": 0.51}, "shares_at_the_fermi_level_percent": {"Ba 5d": 54, "Sb 5p": 31, "Cu 3d": 3, "Sb 5s": 1, "the rest": 10}, "states_at_the_fermi_level_per_eV_per_atom_of_its_element": {"Ba 5d": 0.074, "Cu 3d": 0.009, "Sb 5s": 0.002, "Sb 5p": 0.042}}, "structure": {"cell": {"a": 12.474, "b": 4.623, "c": 12.083, "beta": 109.46}, "sites": [["Ba", "4i", 0.0842, 0, 0.4068], ["Ba", "4i", 0.3095, 0, 0.8579], ["Cu", "4i", 0.4212, 0, 0.1774], ["Sb", "4i", 0.047, 0, 0.9045], ["Sb", "4i", 0.3466, 0, 0.3521]], "relaxed_in": "r²SCAN+rVV10", "starting_structure": "a calculated one from the Alexandria database"}, "ground_state": {"method": "r²SCAN+rVV10", "program": "our DFT code", "energy_above_hull_meV_per_atom": 30, "magnetic_order": "none"}, "notes_on_the_results": {"notes": ["Within 1.5 eV of the Fermi level the density of states, per eV and atom and averaged over about 0.1 eV, is highest (1.03) at the lower end of that range. Within 1.5 eV of the Fermi level it is lowest (0.035) at −0.10 eV.", "The remaining notes are on the crystal's structure and ground state.", "The ground state's bands, in r²SCAN+rVV10, touch or overlap only slightly, and that functional can close a real gap."]}, "run_times": {"this_property": ["Our DFT code, r²SCAN+rVV10 single point with density of states, 2 runs (10 atoms, 9×9×9 k-mesh, 16×16×16 k-mesh for the density of states): 6.1 to 6.8 min each on 16 vCPUs (AMD EPYC).", "Of these, the runs added for the analysis of the shells (methods run: r²SCAN+rVV10) used 98 vCPU-minutes.", "Of these, the runs added for the analysis of the Fermi level (methods run: r²SCAN+rVV10) used 1.8 vCPU-hours.", "A calculation may also rest on runs that weren't added for it."]}}